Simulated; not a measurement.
{"material": "amorphous Al₆₂Y₃₈ oxide", "nominal_atomic_percent": {"Al": 24.8, "O": 60.0, "Y": 15.2}, "how_its_cells_were_made": "The learned potential PET-MAD-S 1.6 cooled 6 melts of about 100 atoms (starting temperature 3200 to 4100 K) at 70 to 91 K/ps, with its pressure corrected to DFT's, to 45% of their starting temperature, and then to 300 K in a few ps. VASP, in r²SCAN+rVV10 without spin, then relaxed each glass's atoms and volume at 0 K. Springs kept the hot anions from pairing. So fast a quench leaves more disorder than a real glass has, and the composition may really crystallise or unmix.", "cell": "Number 3 of 6. One cell's values scatter about the glass's.", "atoms_in_the_cell": {"Al": 25, "O": 60, "Y": 15}, "structure": {"method": "A learned potential's quench, last relaxed in r²SCAN+rVV10 by our DFT code.", "cubic_cell_side_angstrom": 10.761, "positions_angstrom": {"Al": [[8.26, 3.76, 6.98], [0.9, 2.76, 3.03], [4.41, 3.37, 1.67], [4.13, 1.24, 9.02], [8.92, 7.3, 0.92], [1.7, 0.89, 0.55], [8.8, 3.08, 3.56], [7.6, 9.53, 7.53], [1.17, 4.25, 8.04], [4.65, 10.32, 6.47], [2.96, 9.47, 2.18], [7.68, 9.59, 10.48], [0.23, 4.63, 5.6], [7.16, 5.15, 1.93], [2.23, 3.43, 10.24], [0.44, 9.28, 0.37], [9.21, 1.07, 8.79], [6.96, 0.43, 4.92], [8.65, 9.23, 4.66], [7.63, 5.53, 9.64], [4.12, 7.73, 6.09], [0.24, 5.66, 2.93], [4.69, 5.53, 0.06], [4.91, 0.08, 0.94], [0.96, 0.06, 3.74]], "O": [[7.46, 10.12, 3.59], [2.67, 1.78, 9.93], [8.78, 6.72, 10.07], [10.19, 9.68, 4.01], [8.44, 2.18, 7.64], [0.44, 5.56, 7.15], [7.93, 7.7, 4.56], [3.44, 9.01, 7.19], [10.24, 1.72, 3.68], [4.02, 3.84, 5.87], [1.06, 10.53, 10.07], [1.94, 5.78, 2.46], [8.43, 5.07, 8.13], [9.19, 9.11, 0.72], [5.88, 5.38, 9.55], [1.42, 3.9, 4.41], [5.34, 6.34, 4.37], [2.74, 6.93, 5.43], [6.63, 8.32, 10.1], [0.45, 7.9, 9.92], [1.2, 2.62, 1.13], [7.76, 1.95, 4.62], [10.59, 0.73, 7.89], [7.47, 4.32, 3.43], [8.09, 7.88, 7.36], [4.74, 9.3, 1.98], [6.94, 0.08, 0.72], [5.08, 6.76, 7.24], [1.13, 0.34, 5.62], [2.16, 9.47, 3.73], [0.66, 4.27, 9.79], [9.14, 1.79, 10.34], [2.02, 1.5, 3.52], [3.77, 6.93, 10.46], [0.43, 10.75, 1.74], [2.81, 4.18, 8.63], [5.93, 9.9, 7.61], [5.38, 2.5, 9.04], [5.2, 1.91, 1.2], [7.84, 4.44, 0.34], [8.31, 10.31, 8.97], [0.88, 3.09, 6.75], [10.74, 6.15, 4.58], [5.47, 4.88, 1.52], [4.13, 3.38, 3.33], [10.31, 6.46, 1.54], [8.39, 2.36, 1.92], [3.12, 0.26, 1.37], [5.08, 8.98, 5.21], [5.34, 0.93, 5.36], [10.27, 4.03, 2.72], [1.82, 8.52, 1.25], [7.48, 6.87, 1.85], [3.42, 4.27, 0.45], [9.38, 3.8, 5.53], [6.67, 4.24, 6.41], [3.54, 0.83, 7.36], [8.18, 10.36, 6.02], [4.6, 10.56, 9.95], [0.28, 8.6, 6.99]], "Y": [[3.32, 5.3, 4.14], [2.63, 2.11, 5.53], [4.82, 4.37, 7.8], [10.0, 1.48, 5.98], [9.0, 0.31, 2.14], [6.96, 6.48, 6.05], [9.91, 3.56, 0.55], [6.93, 2.23, 10.7], [4.83, 8.43, 9.09], [10.01, 7.13, 8.23], [5.85, 3.21, 4.66], [1.49, 10.19, 7.84], [1.71, 6.59, 0.39], [0.98, 8.1, 5.06], [6.08, 8.14, 3.31]]}}, "density": {"method": "The volume that VASP's r²SCAN+rVV10 gave after the learned potential's quench.", "known_error": "It was 4% from the measured density (root mean square) in 45 oxide glasses and dense films.", "g_per_cm3": 3.96}, "thermal_conductivity": {"method": "Calculated by the harmonic theory of Allen and Feldman, in r²SCAN+rVV10 without spin, by our plane-wave PAW DFT code. That relaxed the cell's atoms again at its volume, to 0.003 eV/Å, and found its force constants by perturbation theory, at 500 eV and Γ. They were interpolated to 4×4×4 wavevectors, with the long-ranged forces of the Born charges. A mode's diffusivity sums its couplings to the others by the heat flux, and we gave that sum's delta function a Gaussian's standard deviation of 1.3 meV, which is four spacings of the lower half of the modes. The modes have Bose–Einstein statistics, and the structure is frozen at every temperature. Anharmonicity, the long free paths of sound waves, any electrons' heat and a film's interfaces are left out.", "known_error": "It usually reads low, and it failed its check on films. For about 55 bulk oxide glasses at room temperature, it gave a median 0.8 of the measured value, and 0.65 to 1.1 for eight in ten. About a quarter of those were measured as diffusivities, which we multiplied by our own heat capacities. For 19 oxide and nitride films the median was 0.8 too, but that range was 0.5 to 1.6, and it predicted the changes between one laboratory's films no better than assuming none. In–Zn and In–Ga–Zn oxides read 0.45 to 0.75, and no oxide of Hf or Zr could be checked. Other temperatures are nearly unchecked, and the cold values can be much lower still, as Si₃N₄'s was at 100 K.", "at_300_k_w_per_m_k": 1.01, "along_x_y_and_z_at_300_k_w_per_m_k": [0.98, 1.0, 1.03], "by_temperature_w_per_m_k": {"100 K": 0.469, "150 K": 0.673, "200 K": 0.821, "250 K": 0.928, "300 K": 1.01, "400 K": 1.1, "500 K": 1.16, "600 K": 1.19}}, "dielectric_response": {"method": "Perturbation theory in r²SCAN+rVV10 by our DFT code, on a shifted 2×2×2 mesh, with the ions' part from the harmonic modes at Γ. One soft mode can dominate that part in a cell.", "known_error": "These weren't themselves checked against measurements. In 356 oxide cells both constants were a median 2% above those of a method in VASP, whose static constant erred by about 25% against measured oxides. That one was 1.6 to 1.8 times too high for five of nine films with much La or Zr, and only 0.4 to 0.6 of the four highest measured constants, those of Nb₂O₅, SrTa₂O₆, LaLuO₃ and a bismuth borate.", "electronic_dielectric_constant": 3.2, "static_dielectric_constant": 12.6, "mean_born_charges_e": {"Al": 2.71, "O": -2.04, "Y": 3.63}}, "run_times": ["r²SCAN+rVV10 relaxation, perturbation theory with a field and Allen–Feldman sums in our DFT code (100 atoms): 483 s on 16 vCPUs (AMD EPYC)."]}